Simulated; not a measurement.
{"formula": "Tl2PmYSe4", "space_group": "P2/m", "property": "relaxed structure and formation energy", "method": {"name": "r²SCAN+rVV10", "program": "our DFT code"}, "notes": ["A learned potential took the relaxation's first steps, and DFT finished it. No distortion of lower symmetry was looked for, except any that an order of spins or orbitals brings, so the crystal may be unstable against one.", "The values with spin–orbit coupling rest on a further run, with no atom moved. All the others leave it out. In our tests on six compounds, our DFT code and VASP differed by 0.01 eV per atom on average in the coupling's effect on the formation energy.", "The hull is built from a list of measured and predicted phases of these elements, in the same method. Most of those were relaxed by a learned potential and then loosely by DFT, which in a few left the potential's cell as it was.", "The density takes Pm's mass number as 145.", "A label such as Tl1 counts that element's sites, in the structure's order.", "Our list of phases has no other structure of this formula, so none was compared.", "Pm is calculated as trivalent, with its 4f electrons held in the core, so their moment and levels are left out. Its PAW file is pslibrary's, regenerated with an added f projector that was set by agreement with VASP.", "Holding 4f in the core leaves false steps in formation energy from one lanthanide to the next. The energy above the hull mostly cancels these steps. A frozen 4f shell overstates the lanthanides' contraction. In our r²SCAN tests against measured cells, insulators' volumes were typically 2% too large with Pr or Nd and 1 to 2% too small with Dy to Tm, against 0.5% too large with Y, La or Lu.", "Promethium has no stable isotope, so this crystal is radioactive.", "The gap in r²SCAN+rVV10 is typically 20 to 30% too narrow, by our tests.", "Its values with spin–orbit coupling are our DFT code's without it, plus the changes that VASP finds in r²SCAN, since our DFT code can't add it with our PAW files that hold 4f electrons in the core."], "structure": {"cell": {"a": 7.265, "b": 4.193, "c": 8.055, "beta": 107.48}, "sites": [["Tl", "1a", 0, 0, 0], ["Tl", "1e", 0.5, 0.5, 0], ["Pm", "1f", 0, 0.5, 0.5], ["Y", "1g", 0.5, 0, 0.5], ["Se", "2m", 0.2425, 0, 0.7105], ["Se", "2n", 0.2696, 0.5, 0.2922]], "relaxed_in": "r²SCAN+rVV10", "before_relaxation": {"source": "a calculated one from the Alexandria database", "space_group": "P2/m", "cell": {"a": 7.35, "b": 4.244, "c": 8.14, "beta": 107.5}, "sites": [["Tl", "1a", 0, 0, 0], ["Tl", "1e", 0.5, 0.5, 0], ["Pm", "1f", 0, 0.5, 0.5], ["Y", "1g", 0.5, 0, 0.5], ["Se", "2m", 0.2415, 0, 0.7084], ["Se", "2n", 0.2701, 0.5, 0.2941]]}}, "values": {"formation_energy_eV_per_atom": -1.598, "energy_above_hull_meV_per_atom": 3, "band_gap_eV": 1.34, "gap_is_direct": false, "least_direct_gap_eV": 1.45, "density_g_per_cm3": 6.8, "volume_Å3_per_atom": 29.26, "magnetic_order_without_4f_moments": "none", "formation_energy_with_spin_orbit_eV_per_atom": -1.565, "band_gap_with_spin_orbit_eV": 1.3, "least_direct_gap_with_spin_orbit_eV": 1.41, "dimensions_of_bonding": 3, "is_polar": false, "nearest_neighbours_Å": {"Y–Se": 2.88, "Pm–Se": 2.93, "Tl–Se": 3.27}, "neighbours": {"Tl1": "6 Se at 3.32 Å [TlSe₆ octahedron, angles 78 to 102°]", "Tl2": "6 Se at 3.27 Å [TlSe₆ octahedron, angles 78 to 102°]", "Pm": "6 Se at 2.93 Å [PmSe₆ octahedron, angles 87 to 93°]", "Y": "6 Se at 2.88 Å [YSe₆ octahedron, angles 87 to 93°]", "Se1": "1 Y at 2.88 Å, 2 Pm at 2.93 Å and 3 Tl (2 at 3.27 and 1 at 3.32 Å)", "Se2": "2 Y at 2.88 Å, 1 Pm at 2.93 Å and 3 Tl (1 at 3.27 and 2 at 3.32 Å)"}, "lowest_mixture_of_other_formulas": [{"formula": "TlPmSe2", "space_group": "R-3m", "share_of_atoms": 0.5, "formation_energy_eV_per_atom": -1.593, "structure_is_by_analogy": true}, {"formula": "TlYSe2", "space_group": "R-3m", "share_of_atoms": 0.5, "formation_energy_eV_per_atom": -1.608, "structure_is_from": "the Materials Project"}], "energy_above_that_mixture_meV_per_atom": 3}, "notes_on_the_results": {"notes": ["Through its 6 Se, Tl1 shares edges with 6 Tl, 4 Pm and 2 Y, and corners with 6 Y. Through its 6 Se, Tl2 shares edges with 6 Tl, 2 Pm and 4 Y, and corners with 6 Pm. Through its 6 Se, Pm shares edges with 6 Tl, 2 Pm and 4 Y, and corners with 6 Tl. Through its 6 Se, Y shares edges with 6 Tl, 4 Pm and 2 Y, and corners with 6 Tl.", "The formation energy is relative to hcp Tl, double hcp Pm, hcp Y (ferromagnetic in r²SCAN+rVV10, unlike the real metal; the moments lower that metal by about 40 meV per Y atom) and trigonal Se.", "No moments survive from a start with parallel spins.", "The band gap is indirect, from the zone-boundary point k = (0, 0, 0.5) to the zone-boundary point k = (0.5, 0.5, −0.5). The least direct gap lies at the zone-boundary point k = (0, 0, 0.5). Here k is in the reciprocal axes of the conventional cell.", "In VASP's r²SCAN, the gap with spin–orbit coupling is 1.36 eV, against 1.39 eV without it."], "on_the_method": {"known_error": "On compounds with a large volume per atom in our tests, it missed measured formation enthalpies by 0.06 eV per atom and volumes by 1.7% on average. Its competing phases and elements may have used any of our builds. Put on one zero, their energies agreed within 0.13 meV per atom in nine of ten, but about one magnetic run in fifty ended in another state."}}, "run_times": {"relaxation_and_ground_state": ["The learned potential PET-OMat, first guess at the structure, which DFT may not use (8 atoms): 9 s on 4 vCPUs (AMD EPYC).", "Our DFT code, r²SCAN+rVV10 single point (8 atoms, 36 k-points, spin-polarised): 23 s on 4 vCPUs (Intel Xeon).", "Our DFT code, r²SCAN+rVV10 relaxation (8 atoms, 36 k-points, 6 steps): 26 s on 4 vCPUs (Intel Xeon).", "Our DFT code, r²SCAN+rVV10 relaxation (8 atoms, 168 k-points, 5 steps): 26 s on 16 vCPUs (Intel Xeon).", "Our DFT code, r²SCAN+rVV10 single point with band energies (8 atoms, 36 k-points, bands at 101 k-points): 13 s on 16 vCPUs (Intel Xeon).", "Our DFT code, r²SCAN+rVV10 single point with band energies (8 atoms, 36 k-points, bands at 66 k-points): 23 s on 4 vCPUs (Intel Xeon)."]}}